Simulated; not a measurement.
{"formula": "Ag2ZnSiS4", "space_group": "Pmn2_1", "property": "point defect", "of": {"defect": "interstitial H"}, "method": {"name": "HSE06 supercell at one k-point, with the atoms held where r²SCAN left them after a search in PBEsol, and corrected for its size", "program": "VASP 6.6.1, with our DFT code for the band gap and the permittivities, and pydefect 0.10.1 for the correction", "known_error": "Hydrogen's levels were 0.09 eV from measured ones on average in eight semiconductors."}, "notes": ["Charges from +1 to −1 were calculated, in a supercell of 48 atoms whose images lie 9.5 Å apart. There, at one mean-value k-point, away from Γ, VASP relaxed twelve defect structures with PBEsol, and then, with r²SCAN, the best at each charge that the defect held. A relaxation stops, often at its first step in the second functional, once it is predicted to gain under 4 meV more in the first or 8 meV in the second, and that gain is counted. One that runs out of steps may have up to 50 meV left. The size correction (after Kumagai and Oba) uses a static permittivity of 7.9 to 8.8 by axis.", "Only its likeliest places were calculated, so a lower one may have been missed. Only the nearest neighbours are listed, so longer bonds may be left out.", "The remaining notes are on the crystal's structure and ground state.", "r²SCAN puts Cu's and Ag's filled d levels too high, so such a compound's gap is typically 0.6 to 1.1 eV too narrow, and can close."], "caution": "Some of these results are doubtful; see the notes after them.", "values": {"host_band_gap_eV": 2.54, "stable_charges": [1, -1], "transition_levels": [{"charges": "+1/-1", "above_valence_band_eV": 1.65, "below_conduction_band_eV": 0.89}]}, "structure": {"cell": {"a": 7.321, "b": 7.045, "c": 6.444}, "sites": [["Ag", "4b", 0.2395, 0.1662, 0], ["Zn", "2a", 0, 0.3614, 0.4809], ["Si", "2a", 0, 0.6637, 0.9849], ["S", "2a", 0, 0.3909, 0.8452], ["S", "2a", 0, 0.6522, 0.3152], ["S", "4b", 0.2387, 0.8196, 0.8904]], "relaxed_in": "r²SCAN", "starting_structure": "a calculated one from the Open Quantum Materials Database"}, "ground_state": {"method": "r²SCAN", "program": "our DFT code", "energy_above_hull_meV_per_atom": 14, "magnetic_order": "none"}, "notes_on_the_results": {"notes": ["VASP then ran HSE06 on four of the defect's structures and on the perfect cell, with the atoms held. Those are the states that were stable in r²SCAN or might become so, and the hybrid hasn't tested any other charge. The valence-band top is the perfect cell's highest level, moved by r²SCAN's step from its k-point to the true top, and the gap of 2.5 eV is HSE06's by our DFT code.", "As the Fermi level rises through the gap, the defect's charge goes from +1 to −1. (+1/−1) lies 1.65 eV above the valence-band top and 0.89 eV below the conduction-band bottom. It takes more than one electron at once (negative U), and there the charge 0 lies 0.84 eV higher by a hydrogen-like estimate.", "Counting from the valence-band top, the study from r²SCAN's energies, in the same gap, has (+1/−1) at 1.56 eV.", "At a charge of +1, it has 1 S at 1.37 Å, and one Ag atom has moved 0.9 Å away from it. At a charge of −1, it has 1 Si at 1.48 Å.", "HSE06 often makes so wide a gap too narrow, by a few tenths of an eV or, in the widest, by over 2 eV, so levels may lie further from one edge or both than is given, and one just inside the true gap may be missed.", "The remaining notes are on the crystal's structure and ground state.", "The crystal lies 14 meV per atom above another structure of this formula, one from the Materials Project in space group Pc."]}, "run_times": {"this_property": ["Our DFT code, r²SCAN single point (16 atoms, 36 k-points): 12 s on 4 vCPUs (AMD EPYC).", "Our DFT code, HSE06 single point (16 atoms, 36 k-points): 84 s on 16 vCPUs (AMD EPYC).", "Our DFT code, r²SCAN single point with band energies (16 atoms, 54 k-points, bands at 4 k-points): 16 s on 4 vCPUs (AMD EPYC).", "Our DFT code, r²SCAN DFPT Γ-point phonons, permittivity and Born charges with their ground state (16 atoms, 48 k-points, 150-point k-mesh for the density and further k-points of its own for the field's response): 2.2 min on 16 vCPUs (AMD EPYC).", "pydefect, finite-size charge corrections, 20 runs: 1 to 3 s each on 4 vCPUs, summing to 44 s.", "Its runs, timed or not, include those on the perfect crystal, and the semilocal search for the defect's structures."]}}